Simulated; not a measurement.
{"formula": "GdAuSe2", "space_group": "P-42_1m", "property": "Mössbauer parameters", "of": {"nucleus": "197Au"}, "method": {"name": "r²SCAN", "program": "dft", "known_error": "Those of linear gold(I) were 11 to 38% too small, and those of square-planar gold(III) up to 1.9 mm/s off, most of all where the measured one is near zero. These runs use the DFT code's usual PAW data, as the ground state did."}, "notes": ["The hyperfine field rests on the calculated magnetic order, leaves out its orbital and dipolar parts, which can be as large, and isn't given as a value. It has hardly been tested at this nucleus, and may be several times off.", "Spin–orbit coupling is left out, which can move the gradients at and beside Gd and Au. In our tests it moved some heavy elements' by next to nothing, and Bi's in Bi₂Se₃ by over half.", "The gradients are those of the magnetic state, whose order, uneven filling of the orbitals or slight distortion can give a site a gradient or an asymmetry that the structure's symmetry forbids.", "The line was fitted to shifts from −1.47 to +2.45 mm/s, so one outside that range may be further off.", "The remaining notes are on the crystal's structure and ground state.", "r²SCAN can choose the wrong magnetic order, or give one to a crystal that really has none."], "caution": "The crystal's structure or ground state is in some doubt; see the notes after the results.", "structure": {"cell": {"a": 6.609, "c": 4.517}, "sites": [["Gd", "2c", 0, 0.5, 0.1935], ["Au", "2a", 0, 0, 0], ["Se", "4e", 0.2001, 0.7001, 0.7149]], "relaxed_in": "r²SCAN", "starting_structure": "a calculated one from the Alexandria database"}, "values": {"sites": {"Au": {"isomer_shift_mm_per_s": null, "quadrupole_splitting_mm_per_s": 1.09, "Vzz_1e21_V_per_m2": 10.3, "asymmetry": 0.0, "Vzz_axis": "along c", "contact_hyperfine_field_T": null}}}, "ground_state": {"method": "r²SCAN", "program": "dft", "energy_above_hull_meV_per_atom": 83, "magnetic_order": "antiferromagnetic"}, "notes_on_the_results": {"notes": ["The parameters are for atoms at rest. Velocities are for the γ ray of 77.3 keV. The splitting has the sign of eQVzz, for the ground level's tabulated quadrupole moment Q of +547 mb (Stone, IAEA, INDC(NDS)-0833, 2021).", "At Au the isomer shift comes out as −1.70 mm/s.", "At Au the calculation gives a contact hyperfine field of zero.", "By Löwdin's projections in the DFT code, Au's d orbitals hold 9.76 electrons, and dxy + dx²−y² − (dxz + dyz)/2 − dz² is −0.04, with z along the axis of Vzz. These counts move charge from anions to cations, so they compare only between sites with like neighbours, and to about 0.03 electron. A positive imbalance makes Vzz more positive, but uneven p orbitals, which aren't counted, often outweigh it.", "The isomer shift is against a source in Pt, from the density at the nucleus by a straight line that is fitted to the measured shifts of 12 sites. It misses those by nearly a fifth of their range, so the shift isn't given as a value.", "The remaining notes are on the crystal's structure and ground state.", "Another structure of this formula, one built by analogy with a form of GdCuSe₂, in space group Pbcm, lies 18 meV per atom below the crystal.", "At its size, the gap in r²SCAN is typically 20 to 40% too narrow, by our tests, and can be under half the real one."]}, "run_times": {"this_property": ["r²SCAN single point with electric field gradients (16 atoms, 96 k-points, spin-polarised): 3.5 min on 4 vCPUs (Intel Xeon).", "r²SCAN single point (16 atoms, 96 k-points, spin-polarised): 88 s on 16 vCPUs (Intel Xeon).", "Together these used 37 vCPU-minutes."]}}